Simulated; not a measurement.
{"formula": "Li8TaNb7O24", "space_group": "R3", "property": "surface energy and band edges", "of": {"face": "(3 -1 -2 1)", "terminations": ["2 O, with 2 O at 0.25 Å, 2 O at 0.37 Å and 4 Nb at 0.55 Å beneath it as cut", "Li4O2, with 2 O at 0.20 Å, 2 O at 0.48 Å and TaNb3 at 0.70 Å beneath it as cut"]}, "method": {"name": "r²SCAN on a slab", "program": "dft"}, "notes": ["The cut breaks 12.4 Li–O (2.04 to 2.26 Å), 8.5 Nb–O (1.88 to 2.14 Å) and 0.8 Ta–O (2.10 Å) bonds per nm², for the two new faces together.", "The slab's two sides differ, so its energy and stress are their means, and any pair of numbers is in the order of the terminations.", "The slab is bare and stoichiometric. A learned potential (PET-OMat) chose its cut.", "The values leave out spin–orbit coupling.", "The remaining notes are on the crystal's structure and ground state.", "In a wide-gap oxide of Ti, V, Nb, Ta, Mo or W, the gap in r²SCAN is typically 0 to 15% below the measured edge of absorption, by our tests."], "caution": "Some of these results are doubtful; see the notes after them.", "values": {"mean_surface_energy_J_per_m2": null, "ionisation_energy_eV": null, "electron_affinity_eV": null}, "structure": {"cell": {"a": 10.274, "c": 13.874}, "sites": [["Li", "3a", 0, 0, 0], ["Li", "3a", 0, 0, 0.4978], ["Li", "9b", 0.0001, 0.4999, 0.4984], ["Li", "9b", 0.1666, 0.8326, 0.3323], ["Ta", "3a", 0, 0, 0.7836], ["Nb", "3a", 0, 0, 0.2802], ["Nb", "9b", 0.0021, 0.5017, 0.281], ["Nb", "9b", 0.1666, 0.8334, 0.1135], ["O", "9b", 0.0222, 0.1717, 0.2171], ["O", "9b", 0.022, 0.3508, 0.7168], ["O", "9b", 0.0225, 0.6721, 0.2174], ["O", "9b", 0.0237, 0.8515, 0.7173], ["O", "9b", 0.1494, 0.4777, 0.217], ["O", "9b", 0.1497, 0.6719, 0.7173], ["O", "9b", 0.1616, 0.0185, 0.8834], ["O", "9b", 0.1615, 0.1445, 0.3839]], "relaxed_in": "r²SCAN", "starting_structure": "an ordered model of a disordered alloy, made by putting other elements into a structure from the Materials Project or the Crystallography Open Database and relaxing it with the learned potential PET-OMat", "slab": {"atoms": 240, "thickness_A": 19.6, "surface_cell": {"a": 7.52, "b": 17.26, "gamma": 95.0}}}, "ground_state": {"method": "r²SCAN", "program": "dft", "energy_above_hull_meV_per_atom": 0, "magnetic_order": "none"}, "notes_on_the_results": {"notes": ["As cut, the slab has an electric field inside, from a polar cut or from charge that passes between its sides, and it wasn't relaxed. Another termination of this face needn't have one. Such a field tilts a slab's levels, and makes its energy depend on its thickness. So its figures are unreliable, and none is given as a value."], "on_the_method": {"known_error": "None applies, since it gives no value."}}, "run_times": {"this_property": ["The learned potential PET-OMat, first guess at the structure, which DFT may not use (40 atoms): 31 s on 4 vCPUs (AMD EPYC).", "The learned potential PET-OMat, screening and relaxations of candidate slabs, 8 runs: from 11 s (at most 128 atoms) to 12 min (at most 200 atoms, 6 faces) on 16 vCPUs, summing to 40 min.", "r²SCAN single point, 24 runs: from 19 s (40 atoms, 48 k-points) to 11 min (120 atoms, 64 k-points, cell with vacuum) on 16 vCPUs (AMD EPYC), summing to 70 min.", "r²SCAN single point, 4 runs (40 atoms): from 33 s to 44 s (both of those: 36 k-points) on 4 vCPUs (AMD EPYC), summing to 2.5 min.", "r²SCAN single point, 2 runs (240 atoms, 32 k-points, cell with vacuum): 11 to 14 min each on 32 vCPUs (AMD EPYC).", "r²SCAN relaxation in a fixed cell, 6 runs (cell with vacuum): from 2.3 min (160 atoms, 4 k-points, 8 steps) to 5.0 min (240 atoms, 4 k-points, 10 steps) on 16 vCPUs (AMD EPYC), summing to 21 min.", "r²SCAN single point with band energies, 3 runs (cell with vacuum): from 3.5 min (160 atoms, 6 k-points, bands at 17 k-points) to 7.5 min (240 atoms, 4 k-points, bands at 14 k-points) on 16 vCPUs (AMD EPYC), summing to 17 min.", "r²SCAN single point with band energies (40 atoms, 3×3×3 k-mesh, bands at 1 k-point): 15 s on 4 vCPUs (AMD EPYC).", "HSE06 single point with band energies (40 atoms, 3×3×3 k-mesh, bands at 3 k-points): 1.9 min on 16 vCPUs (AMD EPYC).", "HSE06 single point, 3 runs (cell with vacuum): from 41 min (120 atoms, 4 k-points) to 72 min (160 atoms, 2 k-points) on 32 vCPUs, summing to 2.7 h.", "Together these used 139 vCPU-hours.", "These runs were for 8 cuts of its faces together."]}}